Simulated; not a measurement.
{"formula": "Bi4Ru6O19", "space_group": "P1", "property": "effective masses", "method": {"name": "r²SCAN without spin–orbit coupling or phonons, as the bare bands' conductivity masses, averaged over each edge's carriers at 300 K", "program": "The DFT code and BoltzTraP2 26.3.1", "known_error": "We have no test on magnets or on bands as narrow as its electrons' and holes', whose masses depend strongly on the functional, and whose real carriers often hop as small polarons."}, "notes": ["A carrier's mass is the harmonic mean over directions.", "The distance to the next band is the least at one k-point, among the states within 0.1 eV of the edge.", "Spin–orbit coupling on its heavy atoms can change the masses markedly.", "The moments are held in their order, which a real crystal may have lost at 300 K. Another order, even of nearly the same energy, can halve or double a heavy mass.", "The remaining notes are on the crystal's structure and ground state.", "The magnetic orders were compared without spin–orbit coupling, which is strong on Ru, and can change which is lowest.", "r²SCAN can choose the wrong magnetic order, or give one to a crystal that really has none."], "caution": "Some of these results are doubtful; see the notes after them.", "values": {"electron_mass_mₑ": 9.5, "electron_masses_by_direction_mₑ": {"at 13° from [111]": 7.2, "at 9° from [01−1]": 9.5, "at 9° from a": 14}, "electron_density_of_states_mass_mₑ": 7.7, "effective_density_of_conduction_states_at_300_K_per_cm3": 5.4e+20, "distance_to_the_next_conduction_band_of_its_spin_eV": 0.0, "hole_mass_mₑ": 8.1, "hole_masses_by_direction_mₑ": {"at 16° from the normal to the ac plane": 5.2, "at 14° from [1−11]": 8.6, "at 10° from [10−1]": 17}, "hole_density_of_states_mass_mₑ": 8.7, "effective_density_of_valence_states_at_300_K_per_cm3": 6.4e+20, "distance_to_the_next_valence_band_of_its_spin_eV": 0.01}, "structure": {"cell": {"a": 7.716, "b": 7.771, "c": 7.792, "alpha": 109.41, "beta": 109.27, "gamma": 109.14}, "sites": [["Bi", "1a", 0, 0, 0], ["Bi", "1a", 0.0005, 0.2897, 0.6867], ["Bi", "1a", 0.2981, 0.5948, 0.2796], ["Bi", "1a", 0.6106, 0.3103, 0.0102], ["Ru", "1a", 0.1181, 0.9284, 0.4788], ["Ru", "1a", 0.3461, 0.7977, 0.8414], ["Ru", "1a", 0.4798, 0.4294, 0.6225], ["Ru", "1a", 0.4884, 0.1555, 0.3514], ["Ru", "1a", 0.6239, 0.7993, 0.1186], ["Ru", "1a", 0.8455, 0.6615, 0.4906], ["O", "1a", 0.0349, 0.2995, 0.9879], ["O", "1a", 0.0466, 0.6735, 0.726], ["O", "1a", 0.2573, 0.9186, 0.3099], ["O", "1a", 0.2824, 0.236, 0.6694], ["O", "1a", 0.3026, 0.2896, 0.309], ["O", "1a", 0.3101, 0.561, 0.6169], ["O", "1a", 0.311, 0.6295, 0.9872], ["O", "1a", 0.3486, 0.9335, 0.683], ["O", "1a", 0.3551, 0.0467, 0.0436], ["O", "1a", 0.5961, 0.6017, 0.2374], ["O", "1a", 0.6351, 0.0012, 0.3592], ["O", "1a", 0.645, 0.5848, 0.9229], ["O", "1a", 0.6553, 0.2936, 0.655], ["O", "1a", 0.6623, 0.9734, 0.9835], ["O", "1a", 0.6797, 0.6584, 0.6198], ["O", "1a", 0.7138, 0.3573, 0.3437], ["O", "1a", 0.9274, 0.9627, 0.2717], ["O", "1a", 0.9758, 0.618, 0.3089], ["O", "1a", 0.9781, 0.9736, 0.6535]], "relaxed_in": "r²SCAN", "starting_structure": "a calculated one from the Alexandria database"}, "ground_state": {"method": "r²SCAN", "program": "dft", "energy_above_hull_meV_per_atom": 77, "magnetic_order": "antiferromagnetic"}, "notes_on_the_results": {"notes": ["HSE06 puts a band edge in another valley, so the masses may differ from these.", "The gap of these bands, 0.20 eV, is well under HSE06's, 0.92, but HSE06 can overstate the gaps of such compounds, so either may be the nearer.", "The real crystal may be a metal, without these band edges.", "The magnetic cell is twice as large as the crystal's primitive cell. That folds the bands, so the next band can be the same one, brought from another wavevector.", "The remaining notes are on the crystal's structure and ground state.", "The crystal's relaxation began in space group I23 with 29 atoms in the primitive cell, and didn't keep that symmetry.", "Against the structure on which the magnetic orders were first compared, the lowest one's relaxation strains the crystal by up to 1.4% and shifts atoms by up to 0.60 Å.", "The ground state's band edges weren't searched for again with spin–orbit coupling, so its gap with that may be too wide.", "Without a U, the gap in r²SCAN of a compound with moments on an open d shell can be several times too narrow."]}, "run_times": {"this_property": ["r²SCAN single point with band energies, 9 runs (58 atoms, 128 k-points, spin-polarised): from 7.4 min (bands at 2 k-points) to 17 min (bands at 160 k-points) on 16 vCPUs (AMD EPYC), summing to 98 min.", "BoltzTraP2, band interpolation and Boltzmann transport (58 atoms, 30 bands, 317 irreducible k-points): 11 s on 4 vCPUs (AMD EPYC).", "Together these used 26 vCPU-hours."]}}